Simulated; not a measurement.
{"formula": "V2S3", "space_group": "P-1", "property": "band gap", "method": {"name": "HSE06, without phonons or spin–orbit coupling", "program": "dft", "known_error": "In our tests on 44 magnetic insulators of 3d metals, HSE06 missed the measured gap, mostly an edge of absorption, by 0.7 eV on average, and was usually too wide."}, "notes": ["Whether the gap is direct is judged in the zone of the magnetic cell, which is twice as large as the crystal's primitive cell and folds its bands.", "HSE06 can open a false gap in a magnetic chalcogenide, pnictide or intermetallic compound of V, Cr, Fe, Co or Ni that is really a metal, or make a real gap far too wide: in one of our tests three times the measured one.", "The remaining notes are on the crystal's structure and ground state.", "Without a U, r²SCAN can turn an insulating sulfide or selenide with moments into a metal, as r²SCAN did GaV₄S₈ in our tests, though most such metals had no gap in HSE06 either.", "r²SCAN can give a metal moments that are too large, or that the real one lacks, and can choose the wrong order.", "r²SCAN's large moments on V made several metals' volumes over 5% too large in our tests."], "caution": "The crystal's structure or ground state is in some doubt; see the notes after the results.", "structure": {"cell": {"a": 5.995, "b": 6.615, "c": 8.816, "alpha": 99.78, "beta": 90.2, "gamma": 90.03}, "sites": [["V", "2i", 0.2323, 0.1001, 0.0758], ["V", "2i", 0.2357, 0.7471, 0.7454], ["V", "2i", 0.243, 0.4126, 0.4284], ["V", "2i", 0.2609, 0.7556, 0.2484], ["S", "2i", 0.0751, 0.0828, 0.8286], ["S", "2i", 0.0854, 0.4253, 0.1718], ["S", "2i", 0.0875, 0.7512, 0.4972], ["S", "2i", 0.4106, 0.7667, 0.9971], ["S", "2i", 0.4183, 0.0933, 0.3239], ["S", "2i", 0.4216, 0.4228, 0.668]], "relaxed_in": "r²SCAN", "starting_structure": "a calculated one from the Open Quantum Materials Database"}, "values": {"band_gap_eV": 0.27, "gap_type": "indirect", "least_direct_gap_eV": 0.32}, "ground_state": {"method": "r²SCAN", "program": "dft", "energy_above_hull_meV_per_atom": 18, "band_gap_eV": 0.0, "magnetic_order": "antiferromagnetic", "kind_of_order_is_decided_in_this_method": false}, "notes_on_the_results": {"notes": ["The remaining notes are on the crystal's structure and ground state.", "The crystal's relaxation began in space group R-3 with 10 atoms in the primitive cell, and didn't keep that symmetry.", "The magnetic order is undecided, since the states that were compared may fill their orbitals differently.", "Against the structure on which the magnetic orders were first compared, the lowest one's relaxation strains the crystal by up to 3.4% and shifts atoms by up to 0.17 Å."]}, "run_times": {"this_property": ["HSE06 single point with band energies, 2 runs (40 atoms, 18 k-points, spin-polarised): 3.3 min (bands at 7 k-points) and 4.7 min (bands at 13 k-points) on 32 vCPUs (AMD EPYC).", "PBEsol+U single point, 7 runs (40 atoms, 4 k-points, spin-polarised): 14 to 37 s each on 4 vCPUs, summing to 3.3 min.", "PBEsol+U search for the lowest filling of the orbitals (40 atoms, 4 k-points, spin-polarised, light settings): 3.3 min on 4 vCPUs (AMD EPYC).", "HSE06 single point with band energies (40 atoms, 18 k-points, bands at 13 k-points, spin-polarised): 58 min on 32 vCPUs (AMD EPYC).", "Together these used 36 vCPU-hours."]}}